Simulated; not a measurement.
{"material": "amorphous Zn₃₀Sn₂₈In₂₄Ga₁₈ oxide", "nominal_atomic_percent": {"Ga": 7.23, "In": 9.64, "O": 59.84, "Sn": 11.24, "Zn": 12.05}, "how_its_cells_were_made": "The learned potential PET-MAD-S 1.6 cooled 6 melts of about 99 atoms (starting temperature 3400 to 3900 K) at 75 to 86 K/ps, with its pressure corrected to DFT's, to 45% of their starting temperature, and then to 300 K in a few ps. VASP, in r²SCAN+rVV10 without spin, then relaxed each glass's atoms and volume at 0 K. Springs kept the hot anions from pairing. So fast a quench leaves more disorder than a real glass has, and the composition may really crystallise or unmix.", "cell": "Number 6 of 6. One cell's values scatter about the glass's.", "atoms_in_the_cell": {"Ga": 7, "In": 9, "O": 58, "Sn": 11, "Zn": 12}, "structure": {"method": "A learned potential's quench, last relaxed in r²SCAN+rVV10 by our DFT code.", "cubic_cell_side_angstrom": 10.617, "positions_angstrom": {"Ga": [[8.34, 4.07, 1.74], [8.97, 0.71, 6.58], [5.05, 4.47, 1.7], [3.64, 1.86, 0.55], [6.67, 0.18, 4.82], [6.82, 8.7, 2.66], [9.09, 5.27, 7.25]], "In": [[6.49, 0.02, 8.86], [4.02, 10.59, 3.09], [6.85, 1.44, 1.9], [0.27, 7.73, 8.34], [2.77, 5.67, 6.74], [0.16, 2.16, 1.44], [1.5, 8.05, 4.83], [5.26, 7.98, 0.24], [9.63, 6.74, 2.82]], "O": [[8.79, 5.37, 9.08], [8.36, 9.79, 5.42], [5.03, 8.64, 2.17], [0.15, 0.57, 2.94], [7.61, 0.56, 0.02], [3.74, 3.66, 2.89], [9.29, 3.22, 0.16], [4.91, 0.8, 1.35], [8.75, 2.41, 2.58], [2.43, 9.12, 3.04], [0.64, 3.39, 3.18], [5.28, 9.56, 4.55], [3.37, 9.7, 7.02], [4.87, 9.49, 9.54], [1.07, 6.27, 9.74], [5.61, 1.5, 3.84], [1.1, 9.68, 8.38], [9.2, 5.7, 1.03], [1.87, 1.76, 7.18], [6.59, 4.84, 7.77], [2.19, 1.16, 1.48], [3.5, 7.3, 4.93], [3.42, 1.24, 9.42], [1.3, 3.67, 0.18], [7.8, 7.45, 3.55], [2.7, 6.11, 2.0], [10.14, 1.83, 5.48], [4.28, 6.98, 7.47], [9.55, 8.15, 9.91], [10.17, 8.7, 2.26], [8.45, 4.93, 3.5], [5.46, 5.94, 2.8], [5.86, 4.17, 5.03], [6.61, 3.53, 1.52], [8.59, 9.99, 8.01], [7.46, 1.55, 5.83], [7.51, 10.37, 3.04], [2.71, 4.29, 5.19], [3.6, 4.49, 8.29], [9.57, 1.74, 8.13], [4.19, 3.62, 0.29], [0.53, 9.75, 5.34], [7.37, 8.37, 0.86], [6.26, 5.95, 0.01], [1.4, 7.13, 6.74], [0.18, 4.53, 7.78], [2.92, 1.24, 4.48], [0.7, 6.29, 3.94], [8.4, 4.09, 6.08], [2.31, 9.04, 0.19], [9.28, 7.09, 6.92], [6.88, 7.56, 8.68], [4.76, 2.36, 6.54], [3.85, 6.58, 10.12], [6.66, 2.07, 8.51], [6.16, 9.65, 6.99], [6.46, 7.19, 5.79], [10.47, 0.25, 0.32]], "Sn": [[4.72, 8.44, 6.16], [4.24, 2.83, 4.66], [7.77, 8.39, 6.94], [1.17, 9.94, 1.67], [2.98, 9.95, 9.02], [8.06, 6.86, 10.22], [6.61, 3.16, 6.76], [6.78, 5.81, 4.32], [2.01, 4.78, 3.34], [5.29, 5.85, 8.77], [10.48, 4.65, 9.86]], "Zn": [[1.91, 0.14, 6.24], [3.44, 2.52, 7.94], [2.17, 7.14, 0.45], [9.62, 9.96, 3.91], [1.06, 1.66, 4.26], [9.06, 3.11, 4.42], [2.81, 4.72, 10.11], [8.23, 2.2, 9.58], [10.32, 0.19, 9.01], [8.89, 9.67, 0.5], [3.92, 7.29, 3.03], [0.32, 2.76, 7.08]]}}, "density": {"method": "The volume that VASP's r²SCAN+rVV10 gave after the learned potential's quench.", "known_error": "It was 4% from the measured density (root mean square) in 45 oxide glasses and dense films.", "g_per_cm3": 6.3}, "thermal_conductivity": {"method": "Calculated by the harmonic theory of Allen and Feldman, in r²SCAN+rVV10 without spin, by our plane-wave PAW DFT code. That relaxed the cell's atoms again at its volume, to 0.003 eV/Å, and found its force constants by perturbation theory, at 500 eV and Γ. They were interpolated to 4×4×4 wavevectors, with the long-ranged forces of the Born charges. A mode's diffusivity sums its couplings to the others by the heat flux, and we gave that sum's delta function a Gaussian's standard deviation of 1.1 meV, which is four spacings of the lower half of the modes. The modes have Bose–Einstein statistics, and the structure is frozen at every temperature. Anharmonicity, the long free paths of sound waves, any electrons' heat and a film's interfaces are left out.", "known_error": "It usually reads low, and it failed its check on films. For about 55 bulk oxide glasses at room temperature, it gave a median 0.8 of the measured value, and 0.65 to 1.1 for eight in ten. About a quarter of those were measured as diffusivities, which we multiplied by our own heat capacities. For 19 oxide and nitride films the median was 0.8 too, but that range was 0.5 to 1.6, and it predicted the changes between one laboratory's films no better than assuming none. In–Zn and In–Ga–Zn oxides read 0.45 to 0.75, and no oxide of Hf or Zr could be checked. Other temperatures are nearly unchecked, and the cold values can be much lower still, as Si₃N₄'s was at 100 K.", "at_300_k_w_per_m_k": 0.819, "along_x_y_and_z_at_300_k_w_per_m_k": [0.802, 0.824, 0.832], "by_temperature_w_per_m_k": {"100 K": 0.46, "150 K": 0.603, "200 K": 0.702, "250 K": 0.771, "300 K": 0.819, "400 K": 0.878, "500 K": 0.911, "600 K": 0.93}}, "dielectric_response": {"method": "Perturbation theory in r²SCAN+rVV10 by our DFT code, on a shifted 2×2×2 mesh, with the ions' part from the harmonic modes at Γ. One soft mode can dominate that part in a cell.", "known_error": "These weren't themselves checked against measurements. In 356 oxide cells both constants were a median 2% above those of a method in VASP, whose static constant erred by about 25% against measured oxides. That one was 1.6 to 1.8 times too high for five of nine films with much La or Zr, and only 0.4 to 0.6 of the four highest measured constants, those of Nb₂O₅, SrTa₂O₆, LaLuO₃ and a bismuth borate.", "electronic_dielectric_constant": 4.27, "static_dielectric_constant": 18.3, "mean_born_charges_e": {"Ga": 3.02, "In": 3.29, "O": -2.08, "Sn": 3.98, "Zn": 2.18}}, "run_times": ["r²SCAN+rVV10 relaxation, perturbation theory with a field and Allen–Feldman sums in our DFT code (97 atoms): 643 s on 16 vCPUs (AMD EPYC)."]}